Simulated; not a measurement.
{"formula": "Y2Mn2Cu15", "space_group": "R-3m", "property": "altermagnetism and spin splitting", "method": {"name": "r²SCAN", "program": "dft", "known_error": "Its classing of a given order agreed with a second analysis for all 137 antiferromagnets in our tests, so it is as sure as the calculated order and structure."}, "notes": ["These values belong to the calculated collinear order, which may well not be the real one, and another order would have others.", "The remaining notes are on the crystal's structure and ground state.", "r²SCAN can give a metal moments that are too large, or that the real one lacks, and can choose the wrong order."], "structure": {"cell": {"a": 8.482, "c": 12.52}, "sites": [["Y", "6c", 0, 0, 0.3465], ["Mn", "6c", 0, 0, 0.0972], ["Cu", "9d", 0.5, 0, 0.5], ["Cu", "18f", 0.2969, 0, 0], ["Cu", "18h", 0.1663, 0.8337, 0.4875]], "relaxed_in": "r²SCAN", "starting_structure": "a calculated one from the Alexandria database"}, "values": {"is_altermagnet": false, "largest_spin_moment_within_a_sphere_μB": 3.73}, "ground_state": {"method": "r²SCAN", "program": "dft", "energy_above_hull_meV_per_atom": 16, "magnetic_order": "antiferromagnetic"}, "notes_on_the_results": {"notes": ["In the calculated order, spins are opposed in all of the Mn–Mn pairs at 2.43 Å. The real crystal's pattern can be another.", "It isn't an altermagnet, since an inversion takes one spin's atoms to the other's, which makes the two spins' bands the same at every k-point. None of the orders that were searched is one."]}}